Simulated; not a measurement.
{"formula": "La3SiO2N3", "space_group": "Fmm2", "property": "elastic stiffness", "method": {"name": "r²SCAN, from the stresses under strains of about 1% with the atoms relaxed, at 0 K", "program": "dft", "known_error": "In our tests of r²SCAN on semiconductors and insulators without moments, the bulk modulus was typically 6% from the measured one (167 crystals), and the shear modulus 4%, mostly too high (57)."}, "notes": ["The constants are the independent ones, in Voigt's notation, with x along a and y in the plane of a and b.", "The first three moduli are a polycrystal's, as Hill's means of Reuss's and Voigt's bounds, and they give the sound speeds and the Debye temperature. The hydrostatic bulk modulus is a single crystal's, in the limit of zero pressure. The minimum conductivity is Cahill's estimate of what vibrations alone would carry in the same solid fully disordered, at high temperature, and isn't the crystal's.", "An elastically stable crystal can still have unstable vibrations.", "The remaining notes are on the crystal's structure and ground state.", "The gap in r²SCAN is typically 20 to 30% too narrow, by our tests."], "structure": {"cell": {"a": 9.701, "b": 11.125, "c": 9.554}, "sites": [["La", "4a", 0, 0, 0], ["La", "4a", 0, 0, 0.3452], ["La", "8b", 0.25, 0.25, 0.417], ["La", "8d", 0.1783, 0, 0.6773], ["Si", "8c", 0, 0.2477, 0.1804], ["O", "8c", 0, 0.1543, 0.5406], ["O", "8d", 0.2424, 0, 0.4273], ["N", "8c", 0, 0.1511, 0.8174], ["N", "16e", 0.1403, 0.1514, 0.1787]], "relaxed_in": "r²SCAN", "starting_structure": "a calculated one from the Materials Project"}, "values": {"bulk_modulus_GPa": 143, "shear_modulus_GPa": 73.6, "young_modulus_GPa": 189, "poisson_ratio": 0.28, "elastically_stable": true, "elastic_constants_GPa": {"C11": 225, "C12": 110, "C13": 85.2, "C22": 253, "C23": 101, "C33": 223, "C44": 87.1, "C55": 62.6, "C66": 87.8}, "density_g_per_cm3": 6.68, "hydrostatic_bulk_modulus_GPa": 142, "bulk_modulus_bounds_GPa": [142, 144], "shear_modulus_bounds_GPa": [72.8, 74.5], "universal_anisotropy_index": 0.13, "bulk_over_shear_modulus": 1.94, "young_moduli_along_x_y_z_GPa": [167, 181, 173], "linear_compressibilities_along_x_y_z_per_TPa": [2.55, 1.75, 2.72], "longitudinal_sound_speed_km_per_s": 6.01, "transverse_sound_speed_km_per_s": 3.32, "mean_sound_speed_km_per_s": 3.7, "debye_temperature_K": 453, "minimum_lattice_thermal_conductivity_W_per_m_K": 1.2}, "ground_state": {"method": "r²SCAN", "program": "dft", "energy_above_hull_meV_per_atom": 26, "magnetic_order": "none"}, "run_times": {"this_property": ["r²SCAN relaxation in a fixed cell for the elastic constants, 7 runs (18 atoms, 75 k-points): from 10 s (2 steps) to 28 s (5 steps) on 16 vCPUs, summing to 2.8 min."]}}